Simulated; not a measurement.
{"formula": "Ba3Ga2Al4", "space_group": "P-6m2", "property": "Bader charges", "method": {"name": "r²SCAN, with Bader's analysis of the density", "program": "our DFT code", "known_error": "In our tests on over 100 crystals, our DFT code's and VASP's mean charges of an element differed by 0.01 e in the median, and by about 0.3 e at most, in perchlorates, where our DFT code's match a calculation with all the electrons."}, "notes": ["Sites are numbered by element in the order of the structure's list, and are given only where an element's atoms differ by 0.05 e or more.", "A Bader charge is not an oxidation state: in a salt it's usually smaller, and in an alloy it also counts how the atoms share the space.", "Our own script averages the atoms' charges, and gives any maximum of the density on a bond between two like atoms of a non-metal or metalloid to those atoms.", "Electrons between the atoms, as in an electride, count as an atom's unless the density has a maximum there."], "caution": "The crystal's structure or ground state is in some doubt; see the notes after the results.", "structure": {"cell": {"a": 4.53, "c": 30.896}, "sites": [["Ba", "2g", 0, 0, 0.0809], ["Ba", "2g", 0, 0, 0.2503], ["Ba", "2g", 0, 0, 0.4154], ["Ga", "1c", "1/3", "2/3", 0], ["Ga", "1e", "2/3", "1/3", 0], ["Ga", "2h", "1/3", "2/3", 0.3329], ["Al", "1d", "1/3", "2/3", 0.5], ["Al", "1f", "2/3", "1/3", 0.5], ["Al", "2h", "1/3", "2/3", 0.1657], ["Al", "2i", "2/3", "1/3", 0.1657], ["Al", "2i", "2/3", "1/3", 0.3329]], "relaxed_in": "r²SCAN", "starting_structure": "a calculated one from the Alexandria database"}, "values": {"mean_charges_e": {"Ba": 1.22, "Ga": -1.14, "Al": -0.35}, "charges_of_unlike_sites_e": {"Ga1": -0.63, "Ga2": -0.63, "Ga3": -1.66, "Al1": -0.6, "Al2": -0.61, "Al3": -0.6, "Al4": -0.6, "Al5": 0.43}, "mean_basin_volumes_Å3": {"Ba": 30.5, "Ga": 33.4, "Al": 29.1}}, "ground_state": {"method": "r²SCAN", "program": "our DFT code", "energy_above_hull_meV_per_atom": 31, "magnetic_order": "ferrimagnetic", "kind_of_order_is_decided_in_this_method": false}, "notes_on_the_results": {"notes": ["The remaining notes are on the crystal's structure and ground state.", "The magnetic order is undecided, since a rougher run with opposed spins, which are slight within the atomic spheres, ended near or below parallel spins and wasn't followed up. DFT often gives a metal weak moments that the real one lacks, so this one's may not be real."]}, "run_times": {"this_property": ["Our DFT code, r²SCAN single point with Bader charges (18 atoms, 242 k-points, spin-polarised): 90 s on 16 vCPUs (AMD EPYC)."]}}